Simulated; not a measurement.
{"material": "amorphous Al₀.₉Mg₀.₁O₁.₄₅ on 4H-SiC", "family": "amorphous insulators on GaN and silicon carbide", "design": {"channel": "4H-SiC", "host": "Al", "guest": "Mg", "share": 0.1, "nitrogen": 0}, "what": "one periodic stack of amorphous Al₀.₉Mg₀.₁O₁.₄₅ and 4H-SiC(0001), with two interfaces", "formula": "Al44Mg5C120H24O83Si120", "method": "Quenched from the melt with the learned potential PET-MAD, and partly relaxed in r²SCAN with the channel's inner planes held. The barriers use this stack's line-up, HSE06 edges for the channel, and dielectric-dependent PBE0 edges for the vibrating glass. The channel is two mirrored halves, whose backs are capped with hydrogen and face each other across a gap.", "check_against_measurements": {"summary": "Barriers for holes were compared with 18 photoemission values from three groups, mostly of simple oxides on GaN. A change of insulator within one group's values was 0.63 eV off, against 1.03 eV for predicting no change, but among the metal oxides alone it was hardly better than predicting no change. Barriers for electrons failed the same check (1.6 eV off, no better than no change), and oxynitrides, the interface's own dipole and the other properties are unchecked.", "properties": {"barrier for holes": {"bar": "missed, with an error in a change of 0.63 eV, where 0.5 was allowed and predicting no change gives 1.03", "least_change_taken_as_resolved": "0.65 eV"}}, "failed": {"barrier for electrons": "an error in a change of 1.63 eV, against a bar of 0.50 and 1.60 for predicting no change"}}, "known_limit": "Against 12 measured cases on GaN and SiC, ten of this method's conduction edges were within about 0.8 eV, as often high as low. MgO's was about 3 eV too low, and that of an oxide of Al and Ti 1.5 eV too high. So a change in the barrier for electrons between insulators was no better than predicting none.", "caveats": ["By our own rule, a cell is partly crystallised if its cations' strongest Bragg peak is over half a perfect crystal's. Glassy ones have 0.15 to 0.4 of it, and some lie between.", "The hybrid's gaps of these glasses can miss those of real films by about 2 eV either way. Silica's is 9.9 eV against a measured 8.9 (Afanas'ev and Stesmans, 2000), and MgO's barriers on GaN are 2.3 eV for holes and 0.1 for electrons, against a measured 1.2 and 2.8 (Supardan and colleagues, 2019)."], "against_photoemission": "This very pair wasn't compared. In the check's Al₂O₃ on 4H-SiC, the insulator's conduction edge over the channel's valence edge is 0.82 eV below one group's measured value, and the barrier for holes is 0.71 eV above one group's measured value. This design may miss by another amount.", "quench_ps": 14.1, "partly_crystallised": false, "strongest_bragg_peak_of_the_cations": 0.431, "barriers_ev": {"electrons": 1.052, "holes": 2.901}, "r2scan_gap_at_one_k_point_ev": 3.106, "largest_force_left_ev_angstrom": 0.123, "structure_from_learned_potential": {"lattice_angstrom": [[9.228, 5.328, 0.0], [-9.228, 5.328, 0.0], [0.0, 0.0, 44.607]], "sites_fractional": [["Si", 0.0006, 0.4987, 0.6141], ["Si", 0.1622, 0.829, 0.6135], ["Si", 0.9948, 0.0013, 0.6153], ["Si", 0.1635, 0.3304, 0.6165], ["Si", 0.3343, 0.67, 0.6145], ["Si", 0.3258, 0.1606, 0.6157], ["Si", 0.5047, 0.4987, 0.6152], ["Si", 0.6627, 0.8313, 0.6143], ["Si", 0.494, 0.9996, 0.6136], ["Si", 0.6656, 0.3319, 0.6133], ["Si", 0.8325, 0.6649, 0.6132], ["Si", 0.8341, 0.1688, 0.6146], ["C", 0.1658, 0.6644, 0.5998], ["C", 0.3273, 0.9973, 0.5997], ["C", 0.1632, 0.1655, 0.6012], ["C", 0.3339, 0.4994, 0.603], ["C", 0.4986, 0.8343, 0.6], ["C", 0.4961, 0.3281, 0.6009], ["C", 0.6669, 0.6665, 0.5998], ["C", 0.8295, 1.0, 0.6007], ["C", 0.6655, 0.1655, 0.6009], ["C", 0.8331, 0.4986, 0.5999], ["C", 0.9974, 0.8342, 0.6011], ["C", 0.0005, 0.3333, 0.6002], ["Si", 0.1667, 0.6661, 0.5577], ["Si", 0.332, 0.9997, 0.5577], ["Si", 0.1661, 0.1666, 0.5585], ["Si", 0.3332, 0.4997, 0.5589], ["Si", 0.4997, 0.8334, 0.5578], ["Si", 0.4989, 0.3321, 0.5582], ["Si", 0.6667, 0.6666, 0.5578], ["Si", 0.8327, 0.0002, 0.5581], ["Si", 0.6666, 0.1664, 0.5579], ["Si", 0.8333, 0.4997, 0.5576], ["Si", 0.9996, 0.834, 0.558], ["Si", 0.0004, 0.3334, 0.558], ["C", 0.1667, 0.5, 0.5439], ["C", 0.3333, 0.8333, 0.5439], ["C", 0.1667, 1.0, 0.5439], ["C", 0.3333, 0.3333, 0.5439], ["C", 0.5, 0.6667, 0.5439], ["C", 0.5, 0.1667, 0.5439], ["C", 0.6667, 0.5, 0.5439], ["C", 0.8333, 0.8333, 0.5439], ["C", 0.6667, 1.0, 0.5439], ["C", 0.8333, 0.3333, 0.5439], ["C", 0.0, 0.6667, 0.5439], ["C", 0.0, 0.1667, 0.5439], ["Si", 0.1667, 0.5, 0.5015], ["Si", 0.3333, 0.8333, 0.5015], ["Si", 0.1667, 1.0, 0.5015], ["Si", 0.3333, 0.3333, 0.5015], ["Si", 0.5, 0.6667, 0.5015], ["Si", 0.5, 0.1667, 0.5015], ["Si", 0.6667, 0.5, 0.5015], ["Si", 0.8333, 0.8333, 0.5015], ["Si", 0.6667, 1.0, 0.5015], ["Si", 0.8333, 0.3333, 0.5015], ["Si", 0.0, 0.6667, 0.5015], ["Si", 0.0, 0.1667, 0.5015], ["C", 0.1667, 0.6667, 0.4873], ["C", 0.3333, 0.0, 0.4873], ["C", 0.1667, 0.1667, 0.4873], ["C", 0.3333, 0.5, 0.4873], ["C", 0.5, 0.8333, 0.4873], ["C", 0.5, 0.3333, 0.4873], ["C", 0.6667, 0.6667, 0.4873], ["C", 0.8333, 0.0, 0.4873], ["C", 0.6667, 0.1667, 0.4873], ["C", 0.8333, 0.5, 0.4873], ["C", 0.0, 0.8333, 0.4873], ["C", 0.0, 0.3333, 0.4873], ["Si", 0.1667, 0.6667, 0.445], ["Si", 0.3333, 0.0, 0.445], ["Si", 0.1667, 0.1667, 0.445], ["Si", 0.3333, 0.5, 0.445], ["Si", 0.5, 0.8333, 0.445], ["Si", 0.5, 0.3333, 0.445], ["Si", 0.6667, 0.6667, 0.445], ["Si", 0.8333, 0.0, 0.445], ["Si", 0.6667, 0.1667, 0.445], ["Si", 0.8333, 0.5, 0.445], ["Si", 0.0, 0.8333, 0.445], ["Si", 0.0, 0.3333, 0.445], ["C", 1.0, 0.5, 0.431], ["C", 0.1667, 0.8333, 0.431], ["C", 0.0, 0.0, 0.431], ["C", 0.1667, 0.3333, 0.431], ["C", 0.3333, 0.6667, 0.431], ["C", 0.3333, 0.1667, 0.431], ["C", 0.5, 0.5, 0.431], ["C", 0.6667, 0.8333, 0.431], ["C", 0.5, 1.0, 0.431], ["C", 0.6667, 0.3333, 0.431], ["C", 0.8333, 0.6667, 0.431], ["C", 0.8333, 0.1667, 0.431], ["Si", 1.0, 0.5, 0.3886], ["Si", 0.1667, 0.8333, 0.3886], ["Si", 0.0, 0.0, 0.3886], ["Si", 0.1667, 0.3333, 0.3886], ["Si", 0.3333, 0.6667, 0.3886], ["Si", 0.3333, 0.1667, 0.3886], ["Si", 0.5, 0.5, 0.3886], ["Si", 0.6667, 0.8333, 0.3886], ["Si", 0.5, 1.0, 0.3886], ["Si", 0.6667, 0.3333, 0.3886], ["Si", 0.8333, 0.6667, 0.3886], ["Si", 0.8333, 0.1667, 0.3886], ["C", 0.1667, 0.6667, 0.3744], ["C", 0.3333, 0.0, 0.3744], ["C", 0.1667, 0.1667, 0.3744], ["C", 0.3333, 0.5, 0.3744], ["C", 0.5, 0.8333, 0.3744], ["C", 0.5, 0.3333, 0.3744], ["C", 0.6667, 0.6667, 0.3744], ["C", 0.8333, 0.0, 0.3744], ["C", 0.6667, 0.1667, 0.3744], ["C", 0.8333, 0.5, 0.3744], ["C", 0.0, 0.8333, 0.3744], ["C", 0.0, 0.3333, 0.3744], ["H", 0.1667, 0.6667, 0.3504], ["H", 0.3333, 0.0, 0.3504], ["H", 0.1667, 0.1667, 0.3504], ["H", 0.3333, 0.5, 0.3504], ["H", 0.5, 0.8333, 0.3504], ["H", 0.5, 0.3333, 0.3504], ["H", 0.6667, 0.6667, 0.3504], ["H", 0.8333, 0.0, 0.3504], ["H", 0.6667, 0.1667, 0.3504], ["H", 0.8333, 0.5, 0.3504], ["H", 0.0, 0.8333, 0.3504], ["H", 0.0, 0.3333, 0.3504], ["Si", 0.0031, 0.5045, 0.0012], ["Si", 0.1667, 0.8367, 0.9994], ["Si", 0.0059, 0.0043, 0.9978], ["Si", 0.1709, 0.3431, 0.9997], ["Si", 0.3355, 0.6716, 0.002], ["Si", 0.3384, 0.1831, 0.9987], ["Si", 0.5044, 0.5092, 0.001], ["Si", 0.67, 0.8385, 0.9998], ["Si", 0.5019, 0.0036, 0.9996], ["Si", 0.6677, 0.3411, 0.0006], ["Si", 0.8385, 0.6685, 0.9994], ["Si", 0.8367, 0.1752, 0.9988], ["C", 0.1695, 0.6731, 0.0146], ["C", 0.335, 0.0082, 0.0116], ["C", 0.1682, 0.173, 0.0126], ["C", 0.3356, 0.506, 0.0152], ["C", 0.5031, 0.8383, 0.0142], ["C", 0.5021, 0.3407, 0.015], ["C", 0.6731, 0.6738, 0.0136], ["C", 0.8384, 0.006, 0.0121], ["C", 0.6674, 0.1705, 0.0133], ["C", 0.8364, 0.5031, 0.0147], ["C", 0.0028, 0.8385, 0.0137], ["C", 0.0031, 0.3381, 0.014], ["Si", 0.1669, 0.6679, 0.0568], ["Si", 0.3335, 0.0018, 0.0557], ["Si", 0.1667, 0.1675, 0.0559], ["Si", 0.3334, 0.5007, 0.057], ["Si", 0.5007, 0.8342, 0.0567], ["Si", 0.5, 0.3342, 0.0567], ["Si", 0.6681, 0.668, 0.0562], ["Si", 0.8347, 0.001, 0.0557], ["Si", 0.6667, 0.1672, 0.0561], ["Si", 0.8337, 0.5004, 0.0567], ["Si", 0.0003, 0.8343, 0.0562], ["Si", 0.0004, 0.3338, 0.0564], ["C", 0.1667, 0.5, 0.0704], ["C", 0.3333, 0.8333, 0.0704], ["C", 0.1667, 1.0, 0.0704], ["C", 0.3333, 0.3333, 0.0704], ["C", 0.5, 0.6667, 0.0704], ["C", 0.5, 0.1667, 0.0704], ["C", 0.6667, 0.5, 0.0704], ["C", 0.8333, 0.8333, 0.0704], ["C", 0.6667, 1.0, 0.0704], ["C", 0.8333, 0.3333, 0.0704], ["C", 0.0, 0.6667, 0.0704], ["C", 0.0, 0.1667, 0.0704], ["Si", 0.1667, 0.5, 0.1129], ["Si", 0.3333, 0.8333, 0.1129], ["Si", 0.1667, 1.0, 0.1129], ["Si", 0.3333, 0.3333, 0.1129], ["Si", 0.5, 0.6667, 0.1129], ["Si", 0.5, 0.1667, 0.1129], ["Si", 0.6667, 0.5, 0.1129], ["Si", 0.8333, 0.8333, 0.1129], ["Si", 0.6667, 1.0, 0.1129], ["Si", 0.8333, 0.3333, 0.1129], ["Si", 0.0, 0.6667, 0.1129], ["Si", 0.0, 0.1667, 0.1129], ["C", 0.1667, 0.6667, 0.127], ["C", 0.3333, 0.0, 0.127], ["C", 0.1667, 0.1667, 0.127], ["C", 0.3333, 0.5, 0.127], ["C", 0.5, 0.8333, 0.127], ["C", 0.5, 0.3333, 0.127], ["C", 0.6667, 0.6667, 0.127], ["C", 0.8333, 0.0, 0.127], ["C", 0.6667, 0.1667, 0.127], ["C", 0.8333, 0.5, 0.127], ["C", 0.0, 0.8333, 0.127], ["C", 0.0, 0.3333, 0.127], ["Si", 0.1667, 0.6667, 0.1693], ["Si", 0.3333, 0.0, 0.1693], ["Si", 0.1667, 0.1667, 0.1693], ["Si", 0.3333, 0.5, 0.1693], ["Si", 0.5, 0.8333, 0.1693], ["Si", 0.5, 0.3333, 0.1693], ["Si", 0.6667, 0.6667, 0.1693], ["Si", 0.8333, 0.0, 0.1693], ["Si", 0.6667, 0.1667, 0.1693], ["Si", 0.8333, 0.5, 0.1693], ["Si", 0.0, 0.8333, 0.1693], ["Si", 0.0, 0.3333, 0.1693], ["C", 1.0, 0.5, 0.1833], ["C", 0.1667, 0.8333, 0.1833], ["C", 0.0, 0.0, 0.1833], ["C", 0.1667, 0.3333, 0.1833], ["C", 0.3333, 0.6667, 0.1833], ["C", 0.3333, 0.1667, 0.1833], ["C", 0.5, 0.5, 0.1833], ["C", 0.6667, 0.8333, 0.1833], ["C", 0.5, 1.0, 0.1833], ["C", 0.6667, 0.3333, 0.1833], ["C", 0.8333, 0.6667, 0.1833], ["C", 0.8333, 0.1667, 0.1833], ["Si", 1.0, 0.5, 0.2258], ["Si", 0.1667, 0.8333, 0.2258], ["Si", 0.0, 0.0, 0.2258], ["Si", 0.1667, 0.3333, 0.2258], ["Si", 0.3333, 0.6667, 0.2258], ["Si", 0.3333, 0.1667, 0.2258], ["Si", 0.5, 0.5, 0.2258], ["Si", 0.6667, 0.8333, 0.2258], ["Si", 0.5, 1.0, 0.2258], ["Si", 0.6667, 0.3333, 0.2258], ["Si", 0.8333, 0.6667, 0.2258], ["Si", 0.8333, 0.1667, 0.2258], ["C", 0.1667, 0.6667, 0.2399], ["C", 0.3333, 0.0, 0.2399], ["C", 0.1667, 0.1667, 0.2399], ["C", 0.3333, 0.5, 0.2399], ["C", 0.5, 0.8333, 0.2399], ["C", 0.5, 0.3333, 0.2399], ["C", 0.6667, 0.6667, 0.2399], ["C", 0.8333, 0.0, 0.2399], ["C", 0.6667, 0.1667, 0.2399], ["C", 0.8333, 0.5, 0.2399], ["C", 0.0, 0.8333, 0.2399], ["C", 0.0, 0.3333, 0.2399], ["H", 0.1667, 0.6667, 0.2639], ["H", 0.3333, 0.0, 0.2639], ["H", 0.1667, 0.1667, 0.2639], ["H", 0.3333, 0.5, 0.2639], ["H", 0.5, 0.8333, 0.2639], ["H", 0.5, 0.3333, 0.2639], ["H", 0.6667, 0.6667, 0.2639], ["H", 0.8333, 0.0, 0.2639], ["H", 0.6667, 0.1667, 0.2639], ["H", 0.8333, 0.5, 0.2639], ["H", 0.0, 0.8333, 0.2639], ["H", 0.0, 0.3333, 0.2639], ["O", 0.2782, 0.2017, 0.7691], ["O", 0.5286, 0.4829, 0.8053], ["O", 0.8298, 0.028, 0.7019], ["O", 0.3372, 0.6784, 0.964], ["Al", 0.9924, 0.6521, 0.9397], ["O", 0.6749, 0.3392, 0.6511], ["O", 0.2835, 0.041, 0.9144], ["O", 0.6529, 0.8254, 0.8048], ["O", 0.6864, 0.1962, 0.6982], ["O", 0.0132, 0.3889, 0.8047], ["O", 0.6526, 0.2214, 0.9178], ["Al", 0.5204, 0.3854, 0.873], ["Al", 0.7965, 0.193, 0.9261], ["O", 0.7362, 0.7736, 0.8977], ["Al", 0.5128, 0.5348, 0.7151], ["O", 0.4934, 0.8713, 0.6949], ["Al", 0.6832, 0.3979, 0.9272], ["Al", 0.9935, 0.1663, 0.6752], ["O", 0.4794, 0.9491, 0.8061], ["Al", 0.129, 0.9473, 0.9367], ["O", 0.092, 0.1121, 0.7046], ["Al", 0.3305, 0.8459, 0.6716], ["O", 0.0067, 0.1988, 0.8499], ["O", 0.6442, 0.011, 0.7489], ["Al", 0.864, 0.1372, 0.8747], ["O", 0.1169, 0.8642, 0.7494], ["O", 0.9636, 0.5426, 0.8519], ["O", 0.9584, 0.7802, 0.699], ["O", 0.356, 0.3947, 0.8653], ["O", 0.3658, 0.5763, 0.7945], ["O", 0.8583, 0.3628, 0.7519], ["O", 0.5376, 0.5033, 0.6508], ["O", 0.9794, 0.0087, 0.6521], ["O", 0.1723, 0.0802, 0.8593], ["O", 0.6579, 0.8428, 0.9626], ["O", 0.8478, 0.5366, 0.911], ["O", 0.7993, 0.684, 0.8035], ["Al", 0.4956, 0.8277, 0.9461], ["Al", 0.522, 0.6419, 0.8174], ["Mg", 0.8262, 0.8925, 0.934], ["O", 0.7921, 0.1508, 0.8048], ["Al", 0.3181, 0.0546, 0.875], ["O", 0.6968, 0.5367, 0.8638], ["O", 0.8808, 0.8918, 0.7533], ["Al", 0.8342, 0.5895, 0.8351], ["O", 0.4705, 0.2116, 0.8637], ["O", 0.4963, 0.6814, 0.856], ["O", 0.4716, 0.0008, 0.6496], ["O", 0.3426, 0.6924, 0.6517], ["Al", 0.8215, 0.8503, 0.7916], ["Al", 0.8431, 0.696, 0.8889], ["O", 0.1898, 0.3701, 0.9628], ["O", 0.6465, 0.7135, 0.703], ["O", 0.8533, 0.661, 0.9634], ["O", 0.8423, 0.1898, 0.9628], ["Al", 0.9992, 0.203, 0.8047], ["Al", 0.0573, 0.9382, 0.8349], ["Al", 0.01, 0.3518, 0.7401], ["Al", 0.1913, 0.5259, 0.9426], ["Al", 0.4349, 0.2578, 0.7452], ["Al", 0.3785, 0.3907, 0.9404], ["Al", 0.0977, 0.531, 0.8304], ["O", 0.8368, 0.6539, 0.6509], ["O", 0.8097, 0.0461, 0.91], ["O", 0.1527, 0.8271, 0.9619], ["Al", 0.0111, 0.4944, 0.8867], ["O", 0.0155, 0.996, 0.96], ["O", 0.9395, 0.7741, 0.8534], ["O", 0.2989, 0.8962, 0.8602], ["O", 0.3098, 0.49, 0.917], ["O", 0.3371, 0.7964, 0.754], ["Al", 0.2998, 0.868, 0.823], ["O", 0.8511, 0.189, 0.6517], ["O", 0.6993, 0.9907, 0.8572], ["O", 0.1551, 0.8077, 0.6502], ["O", 0.345, 0.2101, 0.9616], ["O", 0.8644, 0.4895, 0.6954], ["Al", 0.9306, 0.7682, 0.7373], ["Al", 0.6583, 0.0228, 0.7101], ["Al", 0.8474, 0.3282, 0.6771], ["O", 0.6136, 0.3414, 0.7595], ["O", 0.1677, 0.5038, 0.7482], ["O", 0.117, 0.603, 0.9166], ["Al", 0.235, 0.8292, 0.7263], ["O", 0.0227, 0.5177, 0.9644], ["Al", 0.9505, 0.0587, 0.733], ["O", 0.9913, 0.8059, 0.9158], ["O", 0.2025, 0.6867, 0.8084], ["O", 0.317, 0.1486, 0.6524], ["O", 0.6551, 0.82, 0.6507], ["Al", 0.3434, 0.5486, 0.8789], ["O", 0.4945, 0.9851, 0.962], ["O", 0.396, 0.2252, 0.7074], ["O", 0.1719, 0.6904, 0.6977], ["O", 0.993, 0.1954, 0.76], ["O", 0.1756, 0.5135, 0.8639], ["O", 0.9638, 0.0001, 0.8101], ["Al", 0.8328, 0.3286, 0.7912], ["Mg", 0.5083, 0.17, 0.678], ["Al", 0.7531, 0.4305, 0.73], ["O", 0.1988, 0.2951, 0.8111], ["Al", 0.4852, 0.9669, 0.7654], ["O", 0.2948, 0.9619, 0.697], ["Al", 0.2288, 0.0195, 0.773], ["O", 0.4908, 0.8062, 0.9083], ["O", 0.6256, 0.4584, 0.7055], ["Al", 0.6855, 0.5041, 0.7832], ["Al", 0.5127, 0.7248, 0.6796], ["O", 0.9978, 0.3218, 0.6996], ["O", 0.1902, 0.9409, 0.8088], ["Mg", 0.8225, 0.8402, 0.6789], ["O", 0.1456, 0.3183, 0.6532], ["Al", 0.2616, 0.6322, 0.7743], ["Al", 0.3471, 0.3934, 0.7846], ["Mg", 0.1889, 0.504, 0.6831], ["Al", 0.0064, 0.6642, 0.6769], ["O", 0.5002, 0.517, 0.9652], ["Al", 0.6844, 0.4993, 0.6689], ["O", 0.3973, 0.0627, 0.7569], ["O", 0.6574, 0.3474, 0.9648], ["Mg", 0.4624, 0.1307, 0.9383], ["O", 0.4427, 0.4448, 0.7491], ["O", 0.8103, 0.5972, 0.7509], ["O", 0.3809, 0.5535, 0.6953], ["O", 0.5182, 0.3902, 0.9143], ["Al", 0.6207, 0.8304, 0.882], ["O", 0.9134, 0.3057, 0.8953], ["Al", 0.2395, 0.0976, 0.6896], ["O", 0.9998, 0.4997, 0.6514], ["Al", 0.6538, 0.9857, 0.8188], ["Al", 0.1956, 0.2521, 0.8491], ["O", 0.7766, 0.441, 0.8081]]}, "structure_after_r2scan": {"lattice_angstrom": [[9.228, 5.328, 0.0], [-9.228, 5.328, 0.0], [0.0, 0.0, 44.607]], "sites_fractional": [["Si", 0.9998, 0.4957, 0.6141], ["Si", 0.1621, 0.8261, 0.6138], ["Si", 0.9942, 0.9978, 0.6153], ["Si", 0.1625, 0.3271, 0.6165], ["Si", 0.3338, 0.6668, 0.6145], ["Si", 0.3254, 0.158, 0.6158], ["Si", 0.5042, 0.4961, 0.6155], ["Si", 0.662, 0.8282, 0.6145], ["Si", 0.4934, 0.9963, 0.6137], ["Si", 0.6648, 0.3289, 0.6133], ["Si", 0.8318, 0.662, 0.6134], ["Si", 0.8332, 0.1655, 0.6145], ["C", 0.1653, 0.6617, 0.5999], ["C", 0.327, 0.9947, 0.5998], ["C", 0.1628, 0.1626, 0.6012], ["C", 0.3333, 0.4964, 0.6031], ["C", 0.4983, 0.8316, 0.6001], ["C", 0.4956, 0.3259, 0.601], ["C", 0.6664, 0.6639, 0.5999], ["C", 0.8288, 0.9967, 0.6008], ["C", 0.6647, 0.1626, 0.6009], ["C", 0.8324, 0.4959, 0.6], ["C", 0.9972, 0.831, 0.6012], ["C", 0.9995, 0.3304, 0.6002], ["Si", 0.1667, 0.6658, 0.5579], ["Si", 0.3318, 0.9993, 0.558], ["Si", 0.166, 0.1662, 0.5586], ["Si", 0.3332, 0.4994, 0.5591], ["Si", 0.4997, 0.8333, 0.558], ["Si", 0.4987, 0.3318, 0.5584], ["Si", 0.6667, 0.6665, 0.558], ["Si", 0.8326, 0.9999, 0.5583], ["Si", 0.6665, 0.1661, 0.5581], ["Si", 0.8332, 0.4994, 0.5578], ["Si", 0.9996, 0.8338, 0.5583], ["Si", 0.0003, 0.3332, 0.5581], ["C", 0.1667, 0.5, 0.5439], ["C", 0.3333, 0.8333, 0.5439], ["C", 0.1667, 1.0, 0.5439], ["C", 0.3333, 0.3333, 0.5439], ["C", 0.5, 0.6667, 0.5439], ["C", 0.5, 0.1667, 0.5439], ["C", 0.6667, 0.5, 0.5439], ["C", 0.8333, 0.8333, 0.5439], ["C", 0.6667, 1.0, 0.5439], ["C", 0.8333, 0.3333, 0.5439], ["C", 0.0, 0.6667, 0.5439], ["C", 0.0, 0.1667, 0.5439], ["Si", 0.1667, 0.5, 0.5015], ["Si", 0.3333, 0.8333, 0.5015], ["Si", 0.1667, 1.0, 0.5015], ["Si", 0.3333, 0.3333, 0.5015], ["Si", 0.5, 0.6667, 0.5015], ["Si", 0.5, 0.1667, 0.5015], ["Si", 0.6667, 0.5, 0.5015], ["Si", 0.8333, 0.8333, 0.5015], ["Si", 0.6667, 1.0, 0.5015], ["Si", 0.8333, 0.3333, 0.5015], ["Si", 0.0, 0.6667, 0.5015], ["Si", 0.0, 0.1667, 0.5015], ["C", 0.1667, 0.6667, 0.4873], ["C", 0.3333, 0.0, 0.4873], ["C", 0.1667, 0.1667, 0.4873], ["C", 0.3333, 0.5, 0.4873], ["C", 0.5, 0.8333, 0.4873], ["C", 0.5, 0.3333, 0.4873], ["C", 0.6667, 0.6667, 0.4873], ["C", 0.8333, 0.0, 0.4873], ["C", 0.6667, 0.1667, 0.4873], ["C", 0.8333, 0.5, 0.4873], ["C", 0.0, 0.8333, 0.4873], ["C", 0.0, 0.3333, 0.4873], ["Si", 0.1667, 0.6667, 0.445], ["Si", 0.3333, 0.0, 0.445], ["Si", 0.1667, 0.1667, 0.445], ["Si", 0.3333, 0.5, 0.445], ["Si", 0.5, 0.8333, 0.445], ["Si", 0.5, 0.3333, 0.445], ["Si", 0.6667, 0.6667, 0.445], ["Si", 0.8333, 0.0, 0.445], ["Si", 0.6667, 0.1667, 0.445], ["Si", 0.8333, 0.5, 0.445], ["Si", 0.0, 0.8333, 0.445], ["Si", 0.0, 0.3333, 0.445], ["C", 1.0, 0.5, 0.431], ["C", 0.1667, 0.8333, 0.431], ["C", 0.0, 0.0, 0.431], ["C", 0.1667, 0.3333, 0.431], ["C", 0.3333, 0.6667, 0.431], ["C", 0.3333, 0.1667, 0.431], ["C", 0.5, 0.5, 0.431], ["C", 0.6667, 0.8333, 0.431], ["C", 0.5, 1.0, 0.431], ["C", 0.6667, 0.3333, 0.431], ["C", 0.8333, 0.6667, 0.431], ["C", 0.8333, 0.1667, 0.431], ["Si", 1.0, 0.5, 0.3886], ["Si", 0.1667, 0.8333, 0.3886], ["Si", 0.0, 0.0, 0.3886], ["Si", 0.1667, 0.3333, 0.3886], ["Si", 0.3333, 0.6667, 0.3886], ["Si", 0.3333, 0.1667, 0.3886], ["Si", 0.5, 0.5, 0.3886], ["Si", 0.6667, 0.8333, 0.3886], ["Si", 0.5, 1.0, 0.3886], ["Si", 0.6667, 0.3333, 0.3886], ["Si", 0.8333, 0.6667, 0.3886], ["Si", 0.8333, 0.1667, 0.3886], ["C", 0.1667, 0.6667, 0.3744], ["C", 0.3333, 0.0, 0.3744], ["C", 0.1667, 0.1667, 0.3744], ["C", 0.3333, 0.5, 0.3744], ["C", 0.5, 0.8333, 0.3744], ["C", 0.5, 0.3333, 0.3744], ["C", 0.6667, 0.6667, 0.3744], ["C", 0.8333, 0.0, 0.3744], ["C", 0.6667, 0.1667, 0.3744], ["C", 0.8333, 0.5, 0.3744], ["C", 0.0, 0.8333, 0.3744], ["C", 0.0, 0.3333, 0.3744], ["H", 0.1667, 0.6667, 0.3504], ["H", 0.3333, 0.0, 0.3504], ["H", 0.1667, 0.1667, 0.3504], ["H", 0.3333, 0.5, 0.3504], ["H", 0.5, 0.8333, 0.3504], ["H", 0.5, 0.3333, 0.3504], ["H", 0.6667, 0.6667, 0.3504], ["H", 0.8333, 0.0, 0.3504], ["H", 0.6667, 0.1667, 0.3504], ["H", 0.8333, 0.5, 0.3504], ["H", 0.0, 0.8333, 0.3504], ["H", 0.0, 0.3333, 0.3504], ["Si", 0.0018, 0.5006, 0.0011], ["Si", 0.1653, 0.8326, 0.9994], ["Si", 0.0042, 0.0002, 0.9978], ["Si", 0.1695, 0.339, 0.9997], ["Si", 0.3339, 0.6674, 0.0018], ["Si", 0.3372, 0.1788, 0.9988], ["Si", 0.5033, 0.5053, 0.0007], ["Si", 0.6683, 0.8345, 0.9998], ["Si", 0.5007, 0.9994, 0.9995], ["Si", 0.6666, 0.3374, 0.0006], ["Si", 0.8372, 0.6648, 0.9992], ["Si", 0.8354, 0.1713, 0.9987], ["C", 0.1684, 0.6693, 0.0145], ["C", 0.334, 0.004, 0.0116], ["C", 0.1669, 0.1691, 0.0126], ["C", 0.3348, 0.5025, 0.015], ["C", 0.5014, 0.8342, 0.0142], ["C", 0.5013, 0.3374, 0.0149], ["C", 0.6718, 0.6702, 0.0135], ["C", 0.8368, 0.0023, 0.012], ["C", 0.6663, 0.1671, 0.0132], ["C", 0.8353, 0.4997, 0.0146], ["C", 0.0016, 0.8348, 0.0137], ["C", 0.0017, 0.3343, 0.014], ["Si", 0.1668, 0.6675, 0.0566], ["Si", 0.3334, 0.0016, 0.0555], ["Si", 0.1666, 0.1673, 0.0557], ["Si", 0.3333, 0.5004, 0.0568], ["Si", 0.5005, 0.8338, 0.0566], ["Si", 0.4999, 0.334, 0.0566], ["Si", 0.6681, 0.6677, 0.0561], ["Si", 0.8346, 0.0007, 0.0555], ["Si", 0.6666, 0.1669, 0.0559], ["Si", 0.8336, 0.5001, 0.0565], ["Si", 0.0002, 0.834, 0.056], ["Si", 0.0003, 0.3336, 0.0563], ["C", 0.1667, 0.5, 0.0704], ["C", 0.3333, 0.8333, 0.0704], ["C", 0.1667, 1.0, 0.0704], ["C", 0.3333, 0.3333, 0.0704], ["C", 0.5, 0.6667, 0.0704], ["C", 0.5, 0.1667, 0.0704], ["C", 0.6667, 0.5, 0.0704], ["C", 0.8333, 0.8333, 0.0704], ["C", 0.6667, 1.0, 0.0704], ["C", 0.8333, 0.3333, 0.0704], ["C", 0.0, 0.6667, 0.0704], ["C", 0.0, 0.1667, 0.0704], ["Si", 0.1667, 0.5, 0.1129], ["Si", 0.3333, 0.8333, 0.1129], ["Si", 0.1667, 1.0, 0.1129], ["Si", 0.3333, 0.3333, 0.1129], ["Si", 0.5, 0.6667, 0.1129], ["Si", 0.5, 0.1667, 0.1129], ["Si", 0.6667, 0.5, 0.1129], ["Si", 0.8333, 0.8333, 0.1129], ["Si", 0.6667, 1.0, 0.1129], ["Si", 0.8333, 0.3333, 0.1129], ["Si", 0.0, 0.6667, 0.1129], ["Si", 0.0, 0.1667, 0.1129], ["C", 0.1667, 0.6667, 0.127], ["C", 0.3333, 0.0, 0.127], ["C", 0.1667, 0.1667, 0.127], ["C", 0.3333, 0.5, 0.127], ["C", 0.5, 0.8333, 0.127], ["C", 0.5, 0.3333, 0.127], ["C", 0.6667, 0.6667, 0.127], ["C", 0.8333, 0.0, 0.127], ["C", 0.6667, 0.1667, 0.127], ["C", 0.8333, 0.5, 0.127], ["C", 0.0, 0.8333, 0.127], ["C", 0.0, 0.3333, 0.127], ["Si", 0.1667, 0.6667, 0.1693], ["Si", 0.3333, 0.0, 0.1693], ["Si", 0.1667, 0.1667, 0.1693], ["Si", 0.3333, 0.5, 0.1693], ["Si", 0.5, 0.8333, 0.1693], ["Si", 0.5, 0.3333, 0.1693], ["Si", 0.6667, 0.6667, 0.1693], ["Si", 0.8333, 0.0, 0.1693], ["Si", 0.6667, 0.1667, 0.1693], ["Si", 0.8333, 0.5, 0.1693], ["Si", 0.0, 0.8333, 0.1693], ["Si", 0.0, 0.3333, 0.1693], ["C", 1.0, 0.5, 0.1833], ["C", 0.1667, 0.8333, 0.1833], ["C", 0.0, 0.0, 0.1833], ["C", 0.1667, 0.3333, 0.1833], ["C", 0.3333, 0.6667, 0.1833], ["C", 0.3333, 0.1667, 0.1833], ["C", 0.5, 0.5, 0.1833], ["C", 0.6667, 0.8333, 0.1833], ["C", 0.5, 1.0, 0.1833], ["C", 0.6667, 0.3333, 0.1833], ["C", 0.8333, 0.6667, 0.1833], ["C", 0.8333, 0.1667, 0.1833], ["Si", 1.0, 0.5, 0.2258], ["Si", 0.1667, 0.8333, 0.2258], ["Si", 0.0, 0.0, 0.2258], ["Si", 0.1667, 0.3333, 0.2258], ["Si", 0.3333, 0.6667, 0.2258], ["Si", 0.3333, 0.1667, 0.2258], ["Si", 0.5, 0.5, 0.2258], ["Si", 0.6667, 0.8333, 0.2258], ["Si", 0.5, 1.0, 0.2258], ["Si", 0.6667, 0.3333, 0.2258], ["Si", 0.8333, 0.6667, 0.2258], ["Si", 0.8333, 0.1667, 0.2258], ["C", 0.1667, 0.6667, 0.2399], ["C", 0.3333, 0.0, 0.2399], ["C", 0.1667, 0.1667, 0.2399], ["C", 0.3333, 0.5, 0.2399], ["C", 0.5, 0.8333, 0.2399], ["C", 0.5, 0.3333, 0.2399], ["C", 0.6667, 0.6667, 0.2399], ["C", 0.8333, 0.0, 0.2399], ["C", 0.6667, 0.1667, 0.2399], ["C", 0.8333, 0.5, 0.2399], ["C", 0.0, 0.8333, 0.2399], ["C", 0.0, 0.3333, 0.2399], ["H", 0.1667, 0.6667, 0.2639], ["H", 0.3333, 0.0, 0.2639], ["H", 0.1667, 0.1667, 0.2639], ["H", 0.3333, 0.5, 0.2639], ["H", 0.5, 0.8333, 0.2639], ["H", 0.5, 0.3333, 0.2639], ["H", 0.6667, 0.6667, 0.2639], ["H", 0.8333, 0.0, 0.2639], ["H", 0.6667, 0.1667, 0.2639], ["H", 0.8333, 0.5, 0.2639], ["H", 0.0, 0.8333, 0.2639], ["H", 0.0, 0.3333, 0.2639], ["O", 0.2767, 0.1914, 0.7693], ["O", 0.5256, 0.4713, 0.8051], ["O", 0.8293, 0.0207, 0.7019], ["O", 0.3354, 0.6728, 0.9639], ["Al", 0.9911, 0.6455, 0.9398], ["O", 0.6749, 0.3341, 0.6511], ["O", 0.2807, 0.0323, 0.9142], ["O", 0.6507, 0.8141, 0.8048], ["O", 0.6856, 0.1886, 0.6983], ["O", 0.0093, 0.3774, 0.8046], ["O", 0.6498, 0.2122, 0.9178], ["Al", 0.5179, 0.3748, 0.873], ["Al", 0.794, 0.1841, 0.926], ["O", 0.7335, 0.7639, 0.8977], ["Al", 0.5111, 0.5262, 0.7152], ["O", 0.4925, 0.8643, 0.6951], ["Al", 0.6807, 0.3889, 0.9271], ["Al", 0.9923, 0.1597, 0.675], ["O", 0.4764, 0.9364, 0.8061], ["Al", 0.1265, 0.94, 0.9366], ["O", 0.0903, 0.1046, 0.7045], ["Al", 0.33, 0.8401, 0.6715], ["O", 0.004, 0.1886, 0.8498], ["O", 0.6424, 0.0006, 0.7488], ["Al", 0.8611, 0.1279, 0.8746], ["O", 0.1156, 0.8536, 0.7495], ["O", 0.9605, 0.5315, 0.8519], ["O", 0.9571, 0.7723, 0.6992], ["O", 0.3529, 0.383, 0.8653], ["O", 0.3643, 0.5667, 0.7941], ["O", 0.8562, 0.3533, 0.7519], ["O", 0.5381, 0.4997, 0.651], ["O", 0.9779, 0.0023, 0.6521], ["O", 0.1702, 0.0693, 0.8591], ["O", 0.6557, 0.8366, 0.9626], ["O", 0.846, 0.5282, 0.9113], ["O", 0.7969, 0.6734, 0.8036], ["Al", 0.4939, 0.8215, 0.946], ["Al", 0.5197, 0.6306, 0.8173], ["Mg", 0.8233, 0.8835, 0.934], ["O", 0.7893, 0.1391, 0.8047], ["Al", 0.3163, 0.0443, 0.8749], ["O", 0.6945, 0.526, 0.8641], ["O", 0.8791, 0.8819, 0.7532], ["Al", 0.8307, 0.578, 0.8351], ["O", 0.4692, 0.2013, 0.8639], ["O", 0.4939, 0.6702, 0.8559], ["O", 0.4712, 0.9955, 0.6498], ["O", 0.3423, 0.687, 0.6517], ["Al", 0.8194, 0.8396, 0.7915], ["Al", 0.8408, 0.6865, 0.889], ["O", 0.1879, 0.3644, 0.9628], ["O", 0.6451, 0.706, 0.7034], ["O", 0.8526, 0.6561, 0.9633], ["O", 0.8405, 0.1833, 0.9627], ["Al", 0.9966, 0.1921, 0.8047], ["Al", 0.0548, 0.9268, 0.8348], ["Al", 0.0074, 0.3423, 0.74], ["Al", 0.1898, 0.5198, 0.9425], ["Al", 0.4331, 0.2482, 0.7454], ["Al", 0.3771, 0.3845, 0.9405], ["Al", 0.0941, 0.5194, 0.8302], ["O", 0.8357, 0.6478, 0.6511], ["O", 0.8079, 0.0375, 0.9099], ["O", 0.1508, 0.8209, 0.9619], ["Al", 0.0086, 0.4851, 0.8866], ["O", 0.0128, 0.9882, 0.96], ["O", 0.9374, 0.763, 0.8535], ["O", 0.2957, 0.8852, 0.8601], ["O", 0.3071, 0.4817, 0.9169], ["O", 0.3351, 0.7864, 0.7538], ["Al", 0.297, 0.8562, 0.8231], ["O", 0.8498, 0.1832, 0.6517], ["O", 0.6974, 0.9794, 0.8571], ["O", 0.1545, 0.8023, 0.6504], ["O", 0.3426, 0.2033, 0.9617], ["O", 0.8635, 0.4827, 0.6956], ["Al", 0.9294, 0.7584, 0.7375], ["Al", 0.6579, 0.0151, 0.7102], ["Al", 0.8462, 0.3218, 0.6771], ["O", 0.6118, 0.3316, 0.7595], ["O", 0.1649, 0.4941, 0.748], ["O", 0.1146, 0.5957, 0.9163], ["Al", 0.2343, 0.8213, 0.7262], ["O", 0.0216, 0.5122, 0.9644], ["Al", 0.9487, 0.0491, 0.733], ["O", 0.9894, 0.798, 0.9157], ["O", 0.1998, 0.6752, 0.8083], ["O", 0.3167, 0.1444, 0.6524], ["O", 0.6535, 0.8138, 0.6509], ["Al", 0.3403, 0.5373, 0.8786], ["O", 0.4915, 0.978, 0.962], ["O", 0.3944, 0.2171, 0.7076], ["O", 0.1712, 0.6832, 0.6975], ["O", 0.9899, 0.1856, 0.7598], ["O", 0.1723, 0.5023, 0.8638], ["O", 0.9616, 0.9893, 0.81], ["Al", 0.8285, 0.3164, 0.7912], ["Mg", 0.5076, 0.1643, 0.678], ["Al", 0.7513, 0.4216, 0.7301], ["O", 0.1965, 0.2849, 0.811], ["Al", 0.4833, 0.9563, 0.7654], ["O", 0.2934, 0.9551, 0.6971], ["Al", 0.2271, 0.0091, 0.7731], ["O", 0.4891, 0.7985, 0.9083], ["O", 0.6246, 0.4506, 0.7056], ["Al", 0.6835, 0.4936, 0.7833], ["Al", 0.5117, 0.7177, 0.6798], ["O", 0.9962, 0.3144, 0.6996], ["O", 0.1873, 0.9286, 0.8087], ["Mg", 0.821, 0.8324, 0.6788], ["O", 0.144, 0.3124, 0.6531], ["Al", 0.2596, 0.6222, 0.7741], ["Al", 0.3447, 0.3834, 0.7845], ["Mg", 0.1883, 0.4968, 0.6828], ["Al", 0.0053, 0.6574, 0.6769], ["O", 0.4994, 0.5117, 0.965], ["Al", 0.6834, 0.4931, 0.6691], ["O", 0.3959, 0.0528, 0.757], ["O", 0.6551, 0.3411, 0.9647], ["Mg", 0.4595, 0.1233, 0.9382], ["O", 0.4407, 0.4351, 0.749], ["O", 0.8097, 0.5875, 0.7512], ["O", 0.3799, 0.5463, 0.6954], ["O", 0.5155, 0.3811, 0.9144], ["Al", 0.6176, 0.8197, 0.8819], ["O", 0.9111, 0.2962, 0.8952], ["Al", 0.2388, 0.0915, 0.6895], ["O", 0.9986, 0.4937, 0.6515], ["Al", 0.6513, 0.974, 0.8187], ["Al", 0.1927, 0.241, 0.8489], ["O", 0.7729, 0.4289, 0.8082]]}, "definitions": "The barrier for holes is the channel's valence edge less the insulator's, and that for electrons is the insulator's conduction edge less the channel's. By our own rule, the glass's valence edge passes over one filled level for every 20 anions, which in oxides usually puts it 0.2 to 0.7 eV under the highest, and with nitrogen can put it further. Its conduction edge passes over up to as many empty levels that are spread over fewer than ten atoms.", "run_times": ["r²SCAN and HSE06 on the channel's crystal (8 atoms): 8 s on 16 vCPUs (Intel Xeon).", "melt, quench and vibrations of the glass with PET-MAD, 6 runs (125 atoms): 3,907 to 4,171 s each on 4 vCPUs (AMD EPYC).", "r²SCAN relaxation of the glass in the DFT code, 6 runs (125 atoms): 93 to 195 s each on 16 vCPUs (AMD EPYC).", "levels of the glass in the DFT code, once with HSE06 and twice with dielectric-dependent PBE0, 6 runs (125 atoms): 194 to 330 s each on 16 vCPUs (AMD EPYC).", "melt and quench of the insulator on the channel with PET-MAD, 10 runs (300 atoms): 1,338 to 4,413 s each on 16 vCPUs (AMD EPYC).", "r²SCAN relaxation of the stack in the DFT code, 10 runs (396 atoms): 213 to 450 s each on 16 vCPUs (Intel Xeon)."]}